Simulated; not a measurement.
{"series": "dissociative adsorption, as the face changes (reaction: SiH₂Cl₂(g) → SiHCl₂* + H*; crystal: Si; cover of the other sites: H; site's atoms: Ge and Ge)", "what_changes": "the face", "about": "These values are gathered from the members' own records, and the series may have further members that aren't given here. A pair of members is compared in the methods that have both. The methods disagree on it if two put it in opposite orders, each by more than any stated margin, and it's otherwise too close to tell if one is within that margin. Signs are counted likewise. A percentage is null where the mean size is within the margin. Agreement between methods doesn't show that they're right.", "quantities": [{"quantity": "the barrier from the lowest earlier minimum on the surface to the saddle, in eV", "methods_and_checks": [{"for": ["(001)-2×1 with rebonded SB steps, at two neighbouring rebonded atoms at a step's foot (bare Ge and bare Ge)", "(001)-2×1, at the two atoms of one dimer (bare Ge and bare Ge)"], "about": "Plane-wave PAW DFT on slabs in the DFT code, with no zero-point terms. A learned potential proposed the structures, r²SCAN+rVV10 converged them, and any other method is a single point on those. This sort of step missed our check against measurements. Against 3 measured activation energies of hydrides' and HCl's sticking on Si(001) and Ge(001), with zero-point terms added and the lowest of our mechanisms for each, r²SCAN+rVV10 was off by 0.33 eV on average (98% of their mean size), and too low in each. On the same structures the error was 0.26 eV (77%) in HSE06-D3(BJ), 0.21 eV (62%) in rev-vdW-DF2, 0.19 eV (57%) in RPBE. An apparent activation energy of sticking is only a rough measure of the saddle's energy from the gas. RPBE has no dispersion term, so can put a state that dispersion binds, as it does a large adsorbed molecule, far too high. The methods' agreement is therefore also counted without it."}, {"for": ["(110), at two bonded surface atoms (bare Ge and bare Ge)"], "about": "Plane-wave PAW DFT on slabs in the DFT code, with no zero-point terms. A learned potential proposed the structures, r²SCAN+rVV10 converged them, and any other method is a single point on those. This sort of step missed our check against measurements. Against 3 measured activation energies of hydrides' and HCl's sticking on Si(001) and Ge(001), with zero-point terms added and the lowest of our mechanisms for each, r²SCAN+rVV10 was off by 0.33 eV on average (98% of their mean size), and too low in each. On the same structures the error was 0.26 eV (77%) in HSE06-D3(BJ), 0.21 eV (62%) in rev-vdW-DF2, 0.19 eV (57%) in RPBE. An apparent activation energy of sticking is only a rough measure of the saddle's energy from the gas. RPBE has no dispersion term, so can put a state that dispersion binds, as it does a large adsorbed molecule, far too high. The methods' agreement is therefore also counted without it. A value “on a cluster” is a hybrid's on the slab, corrected to the named method on a cluster that is cut from it, and so isn't independent of that hybrid's."}], "members": [{"member": "(001)-2×1 with rebonded SB steps, at two neighbouring rebonded atoms at a step's foot (bare Ge and bare Ge)", "note": "A path with no barrier was found."}, {"member": "(001)-2×1, at the two atoms of one dimer (bare Ge and bare Ge)", "r²SCAN+rVV10": 0.46, "HSE06-D3(BJ)": 0.49, "rev-vdW-DF2": 0.57, "RPBE": 0.61, "ωB97M-V": 0.69}, {"member": "(110), at two bonded surface atoms (bare Ge and bare Ge)", "r²SCAN+rVV10": 0.61, "CCSD(T) on a cluster": 0.78, "HSE06-D3(BJ)": 0.69, "rev-vdW-DF2": 0.76, "RPBE": 0.77, "ωB97M-V on a cluster": 0.8}], "agreement": {"margin": 0.03, "all methods but RPBE and CCSD(T) on a cluster and ωB97M-V on a cluster": {"on_each_member's_sign": {"agree": 2, "disagree": 0}, "on_each_pair's_order": {"agree": 1, "disagree": 0}}, "all methods": {"on_each_member's_sign": {"agree": 2, "disagree": 0}, "on_each_pair's_order": {"agree": 1, "disagree": 0}}, "HSE06-D3(BJ) against r²SCAN+rVV10": {"on_each_member's_sign": {"agree": 2, "disagree": 0}, "on_each_pair's_order": {"agree": 1, "disagree": 0}, "mean_difference": 0.055, "mean_absolute_difference_as_percent_of_the_mean_size": 10.3, "mean_absolute_difference_in_changes_between_members_as_percent_of_their_mean_size": 33.3}, "rev-vdW-DF2 against r²SCAN+rVV10": {"on_each_member's_sign": {"agree": 2, "disagree": 0}, "on_each_pair's_order": {"agree": 1, "disagree": 0}, "mean_difference": 0.13, "mean_absolute_difference_as_percent_of_the_mean_size": 24.3, "mean_absolute_difference_in_changes_between_members_as_percent_of_their_mean_size": 26.7}, "RPBE against r²SCAN+rVV10": {"on_each_member's_sign": {"agree": 2, "disagree": 0}, "on_each_pair's_order": {"agree": 1, "disagree": 0}, "mean_difference": 0.155, "mean_absolute_difference_as_percent_of_the_mean_size": 29.0, "mean_absolute_difference_in_changes_between_members_as_percent_of_their_mean_size": 6.7}}}, {"quantity": "the largest rise on the whole way from the reactants to the products, any desorption included, in eV", "methods_and_checks": [{"for": ["(001)-2×1 with rebonded SB steps, at two neighbouring rebonded atoms at a step's foot (bare Ge and bare Ge)", "(001)-2×1, at the two atoms of one dimer (bare Ge and bare Ge)"], "about": "Plane-wave PAW DFT on slabs in the DFT code, with no zero-point terms. A learned potential proposed the structures, r²SCAN+rVV10 converged them, and any other method is a single point on those. This sort of step missed our check against measurements. Against 3 measured activation energies of hydrides' and HCl's sticking on Si(001) and Ge(001), with zero-point terms added and the lowest of our mechanisms for each, r²SCAN+rVV10 was off by 0.33 eV on average (98% of their mean size), and too low in each. On the same structures the error was 0.26 eV (77%) in HSE06-D3(BJ), 0.21 eV (62%) in rev-vdW-DF2, 0.19 eV (57%) in RPBE. An apparent activation energy of sticking is only a rough measure of the saddle's energy from the gas. RPBE has no dispersion term, so can put a state that dispersion binds, as it does a large adsorbed molecule, far too high. The methods' agreement is therefore also counted without it."}, {"for": ["(110), at two bonded surface atoms (bare Ge and bare Ge)"], "about": "Plane-wave PAW DFT on slabs in the DFT code, with no zero-point terms. A learned potential proposed the structures, r²SCAN+rVV10 converged them, and any other method is a single point on those. This sort of step missed our check against measurements. Against 3 measured activation energies of hydrides' and HCl's sticking on Si(001) and Ge(001), with zero-point terms added and the lowest of our mechanisms for each, r²SCAN+rVV10 was off by 0.33 eV on average (98% of their mean size), and too low in each. On the same structures the error was 0.26 eV (77%) in HSE06-D3(BJ), 0.21 eV (62%) in rev-vdW-DF2, 0.19 eV (57%) in RPBE. An apparent activation energy of sticking is only a rough measure of the saddle's energy from the gas. RPBE has no dispersion term, so can put a state that dispersion binds, as it does a large adsorbed molecule, far too high. The methods' agreement is therefore also counted without it. A value “on a cluster” is a hybrid's on the slab, corrected to the named method on a cluster that is cut from it, and so isn't independent of that hybrid's."}], "members": [{"member": "(001)-2×1 with rebonded SB steps, at two neighbouring rebonded atoms at a step's foot (bare Ge and bare Ge)", "note": "No saddle was found.", "r²SCAN+rVV10": 0.0}, {"member": "(001)-2×1, at the two atoms of one dimer (bare Ge and bare Ge)", "r²SCAN+rVV10": 0.46, "HSE06-D3(BJ)": 0.49, "rev-vdW-DF2": 0.57, "RPBE": 0.73, "ωB97M-V": 0.69}, {"member": "(110), at two bonded surface atoms (bare Ge and bare Ge)", "r²SCAN+rVV10": 0.61, "CCSD(T) on a cluster": 0.78, "HSE06-D3(BJ)": 0.69, "rev-vdW-DF2": 0.76, "RPBE": 1.03, "ωB97M-V on a cluster": 0.8}], "agreement": {"margin": 0.03, "all methods but RPBE and CCSD(T) on a cluster and ωB97M-V on a cluster": {"on_each_member's_sign": {"agree": 2, "disagree": 0}, "on_each_pair's_order": {"agree": 1, "disagree": 0}}, "all methods": {"on_each_member's_sign": {"agree": 2, "disagree": 0}, "on_each_pair's_order": {"agree": 1, "disagree": 0}}, "HSE06-D3(BJ) against r²SCAN+rVV10": {"on_each_member's_sign": {"agree": 2, "disagree": 0}, "on_each_pair's_order": {"agree": 1, "disagree": 0}, "mean_difference": 0.055, "mean_absolute_difference_as_percent_of_the_mean_size": 10.3, "mean_absolute_difference_in_changes_between_members_as_percent_of_their_mean_size": 33.3}, "rev-vdW-DF2 against r²SCAN+rVV10": {"on_each_member's_sign": {"agree": 2, "disagree": 0}, "on_each_pair's_order": {"agree": 1, "disagree": 0}, "mean_difference": 0.13, "mean_absolute_difference_as_percent_of_the_mean_size": 24.3, "mean_absolute_difference_in_changes_between_members_as_percent_of_their_mean_size": 26.7}, "RPBE against r²SCAN+rVV10": {"on_each_member's_sign": {"agree": 2, "disagree": 0}, "on_each_pair's_order": {"agree": 1, "disagree": 0}, "mean_difference": 0.345, "mean_absolute_difference_as_percent_of_the_mean_size": 64.5, "mean_absolute_difference_in_changes_between_members_as_percent_of_their_mean_size": 100.0}}}, {"quantity": "the saddle's energy from the gas, in eV", "methods_and_checks": [{"for": ["(001)-2×1 with rebonded SB steps, at two neighbouring rebonded atoms at a step's foot (bare Ge and bare Ge)", "(001)-2×1, at the two atoms of one dimer (bare Ge and bare Ge)"], "about": "Plane-wave PAW DFT on slabs in the DFT code, with no zero-point terms. A learned potential proposed the structures, r²SCAN+rVV10 converged them, and any other method is a single point on those. This sort of step missed our check against measurements. Against 3 measured activation energies of hydrides' and HCl's sticking on Si(001) and Ge(001), with zero-point terms added and the lowest of our mechanisms for each, r²SCAN+rVV10 was off by 0.33 eV on average (98% of their mean size), and too low in each. On the same structures the error was 0.26 eV (77%) in HSE06-D3(BJ), 0.21 eV (62%) in rev-vdW-DF2, 0.19 eV (57%) in RPBE. An apparent activation energy of sticking is only a rough measure of the saddle's energy from the gas. RPBE has no dispersion term, so can put a state that dispersion binds, as it does a large adsorbed molecule, far too high. The methods' agreement is therefore also counted without it."}, {"for": ["(110), at two bonded surface atoms (bare Ge and bare Ge)"], "about": "Plane-wave PAW DFT on slabs in the DFT code, with no zero-point terms. A learned potential proposed the structures, r²SCAN+rVV10 converged them, and any other method is a single point on those. This sort of step missed our check against measurements. Against 3 measured activation energies of hydrides' and HCl's sticking on Si(001) and Ge(001), with zero-point terms added and the lowest of our mechanisms for each, r²SCAN+rVV10 was off by 0.33 eV on average (98% of their mean size), and too low in each. On the same structures the error was 0.26 eV (77%) in HSE06-D3(BJ), 0.21 eV (62%) in rev-vdW-DF2, 0.19 eV (57%) in RPBE. An apparent activation energy of sticking is only a rough measure of the saddle's energy from the gas. RPBE has no dispersion term, so can put a state that dispersion binds, as it does a large adsorbed molecule, far too high. The methods' agreement is therefore also counted without it. A value “on a cluster” is a hybrid's on the slab, corrected to the named method on a cluster that is cut from it, and so isn't independent of that hybrid's."}], "members": [{"member": "(001)-2×1 with rebonded SB steps, at two neighbouring rebonded atoms at a step's foot (bare Ge and bare Ge)", "note": "A path with no barrier was found."}, {"member": "(001)-2×1, at the two atoms of one dimer (bare Ge and bare Ge)", "r²SCAN+rVV10": 0.03, "HSE06-D3(BJ)": -0.05, "rev-vdW-DF2": 0.17, "RPBE": 0.73, "ωB97M-V": 0.15}, {"member": "(110), at two bonded surface atoms (bare Ge and bare Ge)", "r²SCAN+rVV10": 0.22, "CCSD(T) on a cluster": 0.34, "HSE06-D3(BJ)": 0.14, "rev-vdW-DF2": 0.38, "RPBE": 1.03, "ωB97M-V on a cluster": 0.32}], "agreement": {"margin": 0.03, "all methods but RPBE and CCSD(T) on a cluster and ωB97M-V on a cluster": {"on_each_member's_sign": {"agree": 1, "disagree": 1}, "on_each_pair's_order": {"agree": 1, "disagree": 0}}, "all methods": {"on_each_member's_sign": {"agree": 1, "disagree": 1}, "on_each_pair's_order": {"agree": 1, "disagree": 0}}, "HSE06-D3(BJ) against r²SCAN+rVV10": {"on_each_member's_sign": {"agree": 1, "disagree": 0, "too_close_to_tell": 1}, "on_each_pair's_order": {"agree": 1, "disagree": 0}, "mean_difference": -0.08, "mean_absolute_difference_as_percent_of_the_mean_size": 64.0, "mean_absolute_difference_in_changes_between_members_as_percent_of_their_mean_size": 0.0}, "rev-vdW-DF2 against r²SCAN+rVV10": {"on_each_member's_sign": {"agree": 1, "disagree": 0, "too_close_to_tell": 1}, "on_each_pair's_order": {"agree": 1, "disagree": 0}, "mean_difference": 0.15, "mean_absolute_difference_as_percent_of_the_mean_size": 120.0, "mean_absolute_difference_in_changes_between_members_as_percent_of_their_mean_size": 10.5}, "RPBE against r²SCAN+rVV10": {"on_each_member's_sign": {"agree": 1, "disagree": 0, "too_close_to_tell": 1}, "on_each_pair's_order": {"agree": 1, "disagree": 0}, "mean_difference": 0.755, "mean_absolute_difference_as_percent_of_the_mean_size": 604.0, "mean_absolute_difference_in_changes_between_members_as_percent_of_their_mean_size": 57.9}}}, {"quantity": "the adsorption energy, in eV", "methods_and_checks": [{"for": ["(001)-2×1 with rebonded SB steps, at two neighbouring rebonded atoms at a step's foot (bare Ge and bare Ge)", "(001)-2×1, at the two atoms of one dimer (bare Ge and bare Ge)"], "about": "Plane-wave PAW DFT on slabs in the DFT code, with no zero-point terms. A learned potential proposed the structures, r²SCAN+rVV10 converged them, and any other method is a single point on those. This sort of step missed our check against measurements. Against 3 measured activation energies of hydrides' and HCl's sticking on Si(001) and Ge(001), with zero-point terms added and the lowest of our mechanisms for each, r²SCAN+rVV10 was off by 0.33 eV on average (98% of their mean size), and too low in each. On the same structures the error was 0.26 eV (77%) in HSE06-D3(BJ), 0.21 eV (62%) in rev-vdW-DF2, 0.19 eV (57%) in RPBE. An apparent activation energy of sticking is only a rough measure of the saddle's energy from the gas. RPBE has no dispersion term, so can put a state that dispersion binds, as it does a large adsorbed molecule, far too high. The methods' agreement is therefore also counted without it."}, {"for": ["(110), at two bonded surface atoms (bare Ge and bare Ge)"], "about": "Plane-wave PAW DFT on slabs in the DFT code, with no zero-point terms. A learned potential proposed the structures, r²SCAN+rVV10 converged them, and any other method is a single point on those. This sort of step missed our check against measurements. Against 3 measured activation energies of hydrides' and HCl's sticking on Si(001) and Ge(001), with zero-point terms added and the lowest of our mechanisms for each, r²SCAN+rVV10 was off by 0.33 eV on average (98% of their mean size), and too low in each. On the same structures the error was 0.26 eV (77%) in HSE06-D3(BJ), 0.21 eV (62%) in rev-vdW-DF2, 0.19 eV (57%) in RPBE. An apparent activation energy of sticking is only a rough measure of the saddle's energy from the gas. RPBE has no dispersion term, so can put a state that dispersion binds, as it does a large adsorbed molecule, far too high. The methods' agreement is therefore also counted without it. A value “on a cluster” is a hybrid's on the slab, corrected to the named method on a cluster that is cut from it, and so isn't independent of that hybrid's."}], "members": [{"member": "(001)-2×1 with rebonded SB steps, at two neighbouring rebonded atoms at a step's foot (bare Ge and bare Ge)", "r²SCAN+rVV10": -0.35, "HSE06-D3(BJ)": -0.5, "rev-vdW-DF2": -0.42, "RPBE": 0.17}, {"member": "(001)-2×1, at the two atoms of one dimer (bare Ge and bare Ge)", "r²SCAN+rVV10": -0.42, "HSE06-D3(BJ)": -0.54, "rev-vdW-DF2": -0.4, "RPBE": 0.12, "ωB97M-V": -0.55}, {"member": "(110), at two bonded surface atoms (bare Ge and bare Ge)", "r²SCAN+rVV10": -0.39, "CCSD(T) on a cluster": -0.44, "HSE06-D3(BJ)": -0.55, "rev-vdW-DF2": -0.38, "RPBE": 0.27, "ωB97M-V on a cluster": -0.48}], "agreement": {"margin": 0.03, "all methods but RPBE and CCSD(T) on a cluster and ωB97M-V on a cluster": {"on_each_member's_sign": {"agree": 3, "disagree": 0}, "on_each_pair's_order": {"agree": 0, "disagree": 1, "too_close_to_tell": 2}}, "all methods": {"on_each_member's_sign": {"agree": 0, "disagree": 3}, "on_each_pair's_order": {"agree": 0, "disagree": 1, "too_close_to_tell": 2}}, "HSE06-D3(BJ) against r²SCAN+rVV10": {"on_each_member's_sign": {"agree": 3, "disagree": 0}, "on_each_pair's_order": {"agree": 2, "disagree": 0, "too_close_to_tell": 1}, "mean_difference": -0.143, "mean_absolute_difference_as_percent_of_the_mean_size": 37.1, "mean_absolute_difference_in_changes_between_members_as_percent_of_their_mean_size": 57.1}, "rev-vdW-DF2 against r²SCAN+rVV10": {"on_each_member's_sign": {"agree": 3, "disagree": 0}, "on_each_pair's_order": {"agree": 0, "disagree": 1, "too_close_to_tell": 2}, "mean_difference": -0.0133, "mean_absolute_difference_as_percent_of_the_mean_size": 8.6, "mean_absolute_difference_in_changes_between_members_as_percent_of_their_mean_size": 128.6}, "RPBE against r²SCAN+rVV10": {"on_each_member's_sign": {"agree": 0, "disagree": 3}, "on_each_pair's_order": {"agree": 1, "disagree": 1, "too_close_to_tell": 1}, "mean_difference": 0.573, "mean_absolute_difference_as_percent_of_the_mean_size": 148.3, "mean_absolute_difference_in_changes_between_members_as_percent_of_their_mean_size": 200.0}}}, {"quantity": "the reaction energy, in eV", "methods_and_checks": [{"for": ["(001)-2×1 with rebonded SB steps, at two neighbouring rebonded atoms at a step's foot (bare Ge and bare Ge)", "(001)-2×1, at the two atoms of one dimer (bare Ge and bare Ge)"], "about": "Plane-wave PAW DFT on slabs in the DFT code, with no zero-point terms. A learned potential proposed the structures, r²SCAN+rVV10 converged them, and any other method is a single point on those. This sort of step missed our check against measurements. Against 3 measured activation energies of hydrides' and HCl's sticking on Si(001) and Ge(001), with zero-point terms added and the lowest of our mechanisms for each, r²SCAN+rVV10 was off by 0.33 eV on average (98% of their mean size), and too low in each. On the same structures the error was 0.26 eV (77%) in HSE06-D3(BJ), 0.21 eV (62%) in rev-vdW-DF2, 0.19 eV (57%) in RPBE. An apparent activation energy of sticking is only a rough measure of the saddle's energy from the gas. RPBE has no dispersion term, so can put a state that dispersion binds, as it does a large adsorbed molecule, far too high. The methods' agreement is therefore also counted without it."}, {"for": ["(110), at two bonded surface atoms (bare Ge and bare Ge)"], "about": "Plane-wave PAW DFT on slabs in the DFT code, with no zero-point terms. A learned potential proposed the structures, r²SCAN+rVV10 converged them, and any other method is a single point on those. This sort of step missed our check against measurements. Against 3 measured activation energies of hydrides' and HCl's sticking on Si(001) and Ge(001), with zero-point terms added and the lowest of our mechanisms for each, r²SCAN+rVV10 was off by 0.33 eV on average (98% of their mean size), and too low in each. On the same structures the error was 0.26 eV (77%) in HSE06-D3(BJ), 0.21 eV (62%) in rev-vdW-DF2, 0.19 eV (57%) in RPBE. An apparent activation energy of sticking is only a rough measure of the saddle's energy from the gas. RPBE has no dispersion term, so can put a state that dispersion binds, as it does a large adsorbed molecule, far too high. The methods' agreement is therefore also counted without it. A value “on a cluster” is a hybrid's on the slab, corrected to the named method on a cluster that is cut from it, and so isn't independent of that hybrid's."}], "members": [{"member": "(001)-2×1 with rebonded SB steps, at two neighbouring rebonded atoms at a step's foot (bare Ge and bare Ge)", "r²SCAN+rVV10": -2.14, "HSE06-D3(BJ)": -2.34, "rev-vdW-DF2": -2.0, "RPBE": -1.35}, {"member": "(001)-2×1, at the two atoms of one dimer (bare Ge and bare Ge)", "r²SCAN+rVV10": -1.92, "HSE06-D3(BJ)": -2.06, "rev-vdW-DF2": -1.6, "RPBE": -1.01, "ωB97M-V": -2.05}, {"member": "(110), at two bonded surface atoms (bare Ge and bare Ge)", "r²SCAN+rVV10": -1.85, "CCSD(T) on a cluster": -1.96, "HSE06-D3(BJ)": -2.01, "rev-vdW-DF2": -1.53, "RPBE": -0.82, "ωB97M-V on a cluster": -1.96}], "agreement": {"margin": 0.03, "all methods but RPBE and CCSD(T) on a cluster and ωB97M-V on a cluster": {"on_each_member's_sign": {"agree": 3, "disagree": 0}, "on_each_pair's_order": {"agree": 3, "disagree": 0}}, "all methods": {"on_each_member's_sign": {"agree": 3, "disagree": 0}, "on_each_pair's_order": {"agree": 3, "disagree": 0}}, "HSE06-D3(BJ) against r²SCAN+rVV10": {"on_each_member's_sign": {"agree": 3, "disagree": 0}, "on_each_pair's_order": {"agree": 3, "disagree": 0}, "mean_difference": -0.167, "mean_absolute_difference_as_percent_of_the_mean_size": 8.5, "mean_absolute_difference_in_changes_between_members_as_percent_of_their_mean_size": 20.7}, "rev-vdW-DF2 against r²SCAN+rVV10": {"on_each_member's_sign": {"agree": 3, "disagree": 0}, "on_each_pair's_order": {"agree": 3, "disagree": 0}, "mean_difference": 0.26, "mean_absolute_difference_as_percent_of_the_mean_size": 13.2, "mean_absolute_difference_in_changes_between_members_as_percent_of_their_mean_size": 62.1}, "RPBE against r²SCAN+rVV10": {"on_each_member's_sign": {"agree": 3, "disagree": 0}, "on_each_pair's_order": {"agree": 3, "disagree": 0}, "mean_difference": 0.91, "mean_absolute_difference_as_percent_of_the_mean_size": 46.2, "mean_absolute_difference_in_changes_between_members_as_percent_of_their_mean_size": 82.8}}}]}